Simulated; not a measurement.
{"formula": "In3AsSe3", "space_group": "Pmn2_1", "property": "electronic permittivity and Born charges", "method": {"name": "HSE06 perturbation theory, with the ions held, on the structure from r²SCAN+rVV10", "program": "dft", "known_error": "In our tests of HSE06 on 19 crystals without moments, the electronic permittivity was typically 2% from the measured one, and at worst 35% too low."}, "notes": ["The structure's stability wasn't tested in HSE06."], "caution": "Some of these results are doubtful; see the notes after them.", "structure": {"cell": {"a": 4.159, "b": 16.59, "c": 5.913}, "sites": [["In", "2a", 0, 0.0657, 0], ["In", "2a", 0, 0.3004, 0.0016], ["In", "2a", 0, 0.566, 0.0095], ["As", "2a", 0, 0.433, 0.2455], ["Se", "2a", 0, 0.1826, 0.2727], ["Se", "2a", 0, 0.7041, 0.2231], ["Se", "2a", 0, 0.9282, 0.2207]], "relaxed_in": "r²SCAN+rVV10", "starting_structure": "a calculated one from the Alexandria database"}, "values": {"electronic_permittivity": null, "refractive_index": null, "principal_refractive_indices": null, "birefringence": null, "reflectance_below_the_gap": null, "electronic_polarisability_Å3_per_formula_unit": null, "electronic_permittivity_tensor": null, "born_charges_e": null}, "ground_state": {"method": "r²SCAN+rVV10", "program": "dft", "energy_above_hull_meV_per_atom": 18, "magnetic_order": "none"}, "notes_on_the_results": {"notes": ["The numbers that follow are only as calculated, and are too unsure to count as results. The response to a field didn't converge with the k-points of our usual mesh, and no finer one was run.", "Electronic permittivity ε∞, with the ions held: 7.30 along a, 7.27 along b and 7.03 along c, with a mean of 7.20. Well below the gap and above the vibrations, the mean gives a refractive index of 2.683, and the birefringence is 0.049.", "Born charges in e, as means over directions, with their range over an element's sites: In +2.40 to +2.95, As −2.09, Se −2.18 to −1.78.", "Where the gap without exact exchange is narrow or closed, as it is here, HSE06's electronic permittivity can be far off.", "The remaining notes are on the crystal's structure and ground state.", "At its size, the gap in r²SCAN+rVV10 is typically 20 to 40% too narrow, by our tests, and can be under half the real one."]}, "run_times": {"this_property": ["HSE06 single point (14 atoms, 24 k-points): 40 s on 16 vCPUs (AMD EPYC).", "HSE06 DFPT permittivity and Born charges with their ground state (14 atoms, 24 k-points): 24 min on 32 vCPUs (AMD EPYC).", "Together these used 13 vCPU-hours."]}}